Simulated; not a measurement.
{"formula": "C10H4F4O2", "space_group": "P-1", "property": "refractive index and optical absorption", "method": {"name": "r²SCAN+rVV10 by independent particles, moved to HSE06's gap, without excitons, local fields, phonons or spin–orbit coupling", "program": "dft", "known_error": "In our tests on three crystals of molecules or rare-gas atoms the refractive index was 6 to 9% too high, partly because their relaxed cells are denser than the measured ones."}, "notes": ["Local fields, which are strong in a molecule or a molecular ion, would lower the index most along its bonds, and can halve the birefringence, though they hardly changed a carbonate's.", "The onsets rest on HSE06's gap, which is too narrow in such crystals, and leave out excitons, which lower a real edge and so take back much of that error, or reverse it. In our two tests, that gap lay 0.3 and 0.4 eV above the measured edge of absorption.", "The remaining notes are on the crystal's structure and ground state.", "In a crystal of molecules, the gap in r²SCAN+rVV10 was typically 35 to 45% narrower than by G₀W₀ in our tests."], "values": {"refractive_index_at_long_wavelengths": 1.66, "electronic_permittivity": 2.74, "refractive_index_at_589_nm": 1.68, "refractive_index_at_589_nm_by_polarisation": {"at 26° from b": 1.58, "at 33° from c": 1.68, "at 25° from a": 1.79}, "birefringence_at_long_wavelengths": 0.192, "birefringence_at_589_nm": 0.214, "abbe_number": 33, "onset_of_direct_absorption_at_1_per_μm_eV": 5.36, "onset_above_band_gap_eV": 0.25, "onset_of_direct_absorption_at_10_per_μm_eV": 5.64, "direct_absorption_at_589_nm_per_μm": 0, "efficiency_of_an_ideal_solar_cell_0.5_μm_thick_by_direct_absorption_percent": 0.0}, "structure": {"cell": {"a": 8.728, "b": 9.002, "c": 9.497, "alpha": 93.39, "beta": 99.51, "gamma": 114.38}, "sites": [["C", "2i", 0.028, 0.5004, 0.1496], ["C", "2i", 0.031, 0.0454, 0.8654], ["C", "2i", 0.0276, 0.7659, 0.5002], ["C", "2i", 0.1542, 0.5931, 0.9335], ["C", "2i", 0.1539, 0.0502, 0.1248], ["C", "2i", 0.1622, 0.577, 0.0907], ["C", "2i", 0.1647, 0.0895, 0.9744], ["C", "2i", 0.1801, 0.8356, 0.5441], ["C", "2i", 0.2302, 0.2029, 0.2266], ["C", "2i", 0.2657, 0.5294, 0.8792], ["C", "2i", 0.2893, 0.3302, 0.3068], ["C", "2i", 0.3589, 0.4753, 0.8402], ["C", "2i", 0.3668, 0.9174, 0.591], ["C", "2i", 0.434, 0.0954, 0.5679], ["C", "2i", 0.4465, 0.8321, 0.507], ["H", "2i", 0.1075, 0.2944, 0.5409], ["H", "2i", 0.2335, 0.8823, 0.0754], ["H", "2i", 0.2767, 0.7999, 0.8472], ["H", "2i", 0.3406, 0.4439, 0.377], ["H", "2i", 0.4423, 0.4266, 0.8086], ["H", "2i", 0.4654, 0.0496, 0.2268], ["O", "2i", 0.2082, 0.7645, 0.9224], ["O", "2i", 0.2498, 0.9565, 0.1633], ["O", "2i", 0.4082, 0.9067, 0.7413], ["F", "2i", 0.047, 0.4953, 0.2906], ["F", "2i", 0.0531, 0.0811, 0.7346], ["F", "2i", 0.3211, 0.6546, 0.1726], ["F", "2i", 0.3255, 0.1671, 0.9554], ["F", "2i", 0.3672, 0.1818, 0.6344], ["F", "2i", 0.3905, 0.6714, 0.5171]], "relaxed_in": "r²SCAN+rVV10", "starting_structure": "a measured one from the Crystallography Open Database"}, "ground_state": {"method": "r²SCAN+rVV10", "program": "dft", "energy_above_hull_meV_per_atom": 611, "magnetic_order": "none"}, "notes_on_the_results": {"notes": ["Every transition is moved up by 1.09 eV, which makes the least direct gap 5.11 eV, as in HSE06. That is also its band gap.", "The transition across r²SCAN+rVV10's least direct gap, at Γ, is forbidden or nearly so: its Kane energy 2|p|²/m is under 0.01 eV. The first transition at that point whose mean Kane energy is 1 eV or more lies 0.42 eV higher.", "Some polarisation reaches 1 per μm at 5.32 eV, and each has done so by 5.54 eV. But they don't all reach it at once until 5.76 eV.", "Up to 12 eV, the mean ε₂, smoothed by 0.1 eV, has peaks of 3.9 at 6.0 eV, 2.1 at 7.2 eV, 3.1 at 8.4 eV and 1.4 at 11.3 eV.", "The remaining notes are on the crystal's structure and ground state.", "Its volume ends 6% smaller than in the measured structure from which it began. The calculation leaves out thermal and zero-point expansion."]}, "run_times": {"this_property": ["HSE06 single point with band energies (60 atoms, 8 k-points, bands at 4 k-points): 17 s on 32 vCPUs (AMD EPYC).", "r²SCAN+rVV10 single point with independent-particle optics (60 atoms, 36 k-points, 280 bands, k·p interpolation between the k-points): 1.7 min on 16 vCPUs (Intel Xeon).", "r²SCAN+rVV10 single point with independent-particle optics (60 atoms, 36 k-points, 1 k-point for the optics, 94 empty bands): 56 s on 16 vCPUs (Intel Xeon).", "Together these used 51 vCPU-minutes."]}}